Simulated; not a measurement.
{"formula": "Sr4Hf3SnO12", "space_group": "P-1", "property": "point defect", "of": {"defect": "Sr vacancy", "site": ["Sr", "2i", 0.4955, 0.0256, 0.2514]}, "method": {"name": "DD-RSH-CAM supercell at one k-point, with the atoms held where r²SCAN left them after a search in PBEsol, and corrected for its size", "program": "VASP 6.6.1, with our DFT code for the band gap and the permittivities, and pydefect 0.10.1 for the correction"}, "notes": ["Only the nearest neighbours are listed, so longer bonds may be left out.", "The remaining notes are on the crystal's structure and ground state.", "The gap in r²SCAN is typically 20 to 30% too narrow, by our tests."], "caution": "Some of these results are doubtful; see the notes after them.", "values": {"host_band_gap_eV": 7.27, "stable_charges": null, "transition_levels": [{"charges": "+3/+2", "above_valence_band_eV": 0.96, "below_conduction_band_eV": 6.31}, {"charges": "+2/-1", "above_valence_band_eV": null, "below_conduction_band_eV": null}, {"charges": "-1/-2", "above_valence_band_eV": 2.05, "below_conduction_band_eV": 5.22}]}, "structure": {"cell": {"a": 5.757, "b": 5.779, "c": 8.146, "alpha": 90.03, "beta": 90.02, "gamma": 90.03}, "sites": [["Sr", "2i", 0.0061, 0.5249, 0.2511], ["Sr", "2i", 0.4955, 0.0256, 0.2514], ["Hf", "1a", 0, 0, 0], ["Hf", "1b", 0, 0, 0.5], ["Hf", "1e", 0.5, 0.5, 0], ["Sn", "1h", 0.5, 0.5, 0.5], ["O", "2i", 0.0668, 0.0145, 0.7498], ["O", "2i", 0.215, 0.285, 0.035], ["O", "2i", 0.2227, 0.2787, 0.4638], ["O", "2i", 0.2792, 0.7775, 0.4647], ["O", "2i", 0.2851, 0.7848, 0.0346], ["O", "2i", 0.4323, 0.5134, 0.749]], "relaxed_in": "r²SCAN", "starting_structure": "a guess, made by putting other elements into another crystal's structure, and relaxing or resizing it with learned potentials"}, "ground_state": {"method": "r²SCAN", "program": "our DFT code", "energy_above_hull_meV_per_atom": 0, "magnetic_order": "none"}, "notes_on_the_results": {"notes": ["Charges from +4 to −2 were calculated, in a supercell of 80 atoms whose images lie 11.5 Å apart. There, at one mean-value k-point, away from Γ, VASP relaxed 63 defect structures with PBEsol, and then, with r²SCAN, the best at each charge that the defect held. A relaxation stops, often at its first step in the second functional, once it is predicted to gain under 4 meV more in the first or 8 meV in the second, and that gain is counted. One that runs out of steps may have up to 50 meV left. The size correction (after Kumagai and Oba) uses a static permittivity of 23 to 28 by axis. Of two sites it is on the one that is lowest at a charge of −2, by 0.01 eV in PBEsol. Its other charges were started only there, and on another site its levels may differ.", "VASP then ran DD-RSH-CAM on five of the defect's structures and on the perfect cell, with the atoms held. Those are the states that were stable in r²SCAN or might become so, and the hybrid hasn't tested any other charge. The valence-band top is the perfect cell's highest level, moved by r²SCAN's step from its k-point to the true top, and the gap of 7.3 eV is DD-RSH-CAM's by our DFT code. These values leave out spin–orbit coupling, which hardly changes the ground state's gap. DD-RSH-CAM's share of exact exchange falls from 100% at short range to 25% at long range, which is the inverse of the crystal's electronic permittivity, and is half way between at 0.3 Å. Where a band edge is made of d levels whose shell isn't full, DD-RSH-CAM's gap can be far too wide: by 1 to 3 eV in the monoxides from MnO to NiO (Liu et al., 2020, J. Phys.: Condens. Matter 32, 015502). In our tests it is 0.7 eV too wide in TiO₂, whose shell is empty, and in LiCoO₂, whose cobalt has no moment, it is 6.5 eV where HSE06 gives 4.2.", "As the Fermi level rises through the gap, the defect's charge seems to go from +3 to +2, then −1, then −2. (+3/+2) lies 0.96 eV above the valence-band top and 6.31 eV below the conduction-band bottom. (+2/−1) isn't settled: at a charge of +1, its electron might trap itself in so polar a crystal, and no distortion that would trap it was calculated. Whatever that state's energy, the charges +2 and 0 cross 1.73 eV above the valence-band top and 5.54 eV below the conduction-band bottom. The charge of −1 may not be stable at all, since the state at a charge of +1 may lie lower. (−1/−2) lies 2.05 eV above the valence-band top and 5.22 eV below the conduction-band bottom.", "Counting from the valence-band top, the study from r²SCAN's energies, in HSE06's gap of 5.9 eV, has (+3/+2) at 0.09 eV; (+2/−1) unsettled at 0.55 eV; (−1/−2) at 1.19 eV. That puts (+3/+2) 5.84 eV and (−1/−2) 4.74 eV below HSE06's conduction-band bottom. That study's energy at a charge of −1 isn't plain r²SCAN's, whose self-interaction tends to spread a carrier. The trapped hole's energy is taken from its orbital, as calculated in the same structure without that carrier.", "At a charge of −2, its 8 nearest O (at first 2.53 to 2.88 Å away) move about 0.15 Å outwards. At a charge of −1, with one unpaired electron and 78% of the atoms' spin on one O, its 8 nearest O (at first 2.53 to 2.88 Å away) move about 0.15 Å outwards. At a charge of +2, one O atom nearby moves 2.0 Å, and then has 2 O at 1.47 to 1.50 Å. At a charge of +3, with one unpaired electron and 93% of the atoms' spin on two O, one O atom nearby moves 1.1 Å, and then has 1 O at 1.34 Å, while 4 other O atoms move 0.6 to 1.0 Å, and 4 atoms have between them formed 2 O–O bonds of 1.34 to 1.52 Å.", "At a charge of +2, DD-RSH-CAM leaves a force of 2.1 eV/Å, net of any in the perfect cell, on an atom, so that state might gain up to some tenths of an eV by relaxing. With self-interaction taken out, the study in r²SCAN traps a hole 1.19 eV from the valence-band top, at a charge of −1. Methods can differ by half an eV or more on such a carrier, even on one structure.", "At a charge of +4 at least one starting structure didn't settle, or rearranged the whole cell, and is left out. At a charge of 0 or above, the vacancy's holes can bond the anions around it in many ways. So further starting structures brought those anions together, or moved one towards the empty site. The most promising new structures, if any, were also relaxed in r²SCAN, and count where it finds them clearly lower. A still lower one isn't ruled out.", "These further numbers aren't settled. By DD-RSH-CAM's own states, at +3, +2, 0, −1 and −2, (+2/−1) lies 1.63 eV above the valence-band top.", "In the study in r²SCAN, the last hole at a charge of +3 is bound hardly more deeply, if at all, than one that traps itself in the perfect crystal, which gains 0.52 eV with its self-interaction avoided. So it may belong or pass to the host, and that charge may not be stable."], "on_the_method": {"known_error": "This sort of defect wasn't checked systematically, but donors' levels deeper than 0.1 eV were 0.4 eV from measured ones on average, and anion vacancies' 0.2 eV."}}, "run_times": {"this_property": ["Our DFT code, r²SCAN DFPT permittivity and Born charges with their ground state (20 atoms, 36 k-points, further k-points of its own for the field's response): 21 s on 16 vCPUs (AMD EPYC).", "Our DFT code, RPA@r²SCAN dielectric matrix at one q-point with its ground state (20 atoms, 2 k-points, 1,131 empty bands, 150 eV screening cutoff): 25 s on 16 vCPUs (AMD EPYC).", "Our DFT code, DD-RSH-CAM single point (20 atoms, 24 k-points): 3.4 min on 16 vCPUs (Intel Xeon).", "Our DFT code, DD-RSH-CAM's screened stand-in single point with band energies (20 atoms, 24 k-points, bands at 2 k-points): 3.5 min on 16 vCPUs (Intel Xeon).", "Our DFT code, r²SCAN single point (20 atoms, 36 k-points): 15 s on 4 vCPUs (Intel Xeon).", "Our DFT code, HSE06 single point with band energies (20 atoms, 24 k-points, bands at 2 k-points): 1.9 min on 16 vCPUs (AMD EPYC).", "Our DFT code, r²SCAN single point with band energies (20 atoms, 64 k-points, bands at 4 k-points): 11 s on 16 vCPUs (AMD EPYC).", "Our DFT code, r²SCAN DFPT Γ-point phonons, permittivity and Born charges with their ground state (20 atoms, 36 k-points, further k-points of its own for the field's response): 65 s on 16 vCPUs (AMD EPYC).", "pydefect, finite-size charge corrections, 58 runs: 2 to 6 s each on 4 vCPUs, summing to 2.7 min.", "Its runs, timed or not, include those on the perfect crystal, and the semilocal search for the defect's structures."]}}